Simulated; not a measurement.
{"formula": "CaYCuAs2", "space_group": "P6_3mc", "property": "electric field gradients and quadrupole couplings", "method": {"name": "r²SCAN", "program": "dft", "known_error": "In our tests on 74 crystals, 83 quadrupole couplings of various elements lay typically 10% from the measured ones, and within 25% four times in five, though small ones can be far off."}, "notes": ["The gradients are for atoms at rest. Vzz is the tensor's principal value of largest size. A coupling is the size of eQVzz/h, for the isotope's tabulated quadrupole moment Q (Stone, IAEA, INDC(NDS)-0833, 2021). A site's number counts its element's sites in the structure's order."], "caution": "Some of these results are doubtful; see the notes after them.", "values": {"sites": {"Ca": {"Vzz_1e21_V_per_m2": -0.12, "asymmetry": 0.0, "isotope": "43Ca", "quadrupole_coupling_size_MHz": 0.121, "highest_NQR_line_MHz": 0.026}, "Y": {"Vzz_1e21_V_per_m2": 0.56, "asymmetry": 0.0}, "Cu": {"Vzz_1e21_V_per_m2": 6.71, "asymmetry": 0.0, "Vzz_axis": "along c", "isotope": "63Cu", "quadrupole_coupling_size_MHz": 35.7, "highest_NQR_line_MHz": 17.8}, "As1": {"Vzz_1e21_V_per_m2": 5.24, "asymmetry": 0.0, "isotope": "75As", "quadrupole_coupling_size_MHz": 39.4, "highest_NQR_line_MHz": 19.7}, "As2": {"Vzz_1e21_V_per_m2": -7.46, "asymmetry": 0.0, "isotope": "75As", "quadrupole_coupling_size_MHz": 56.1, "highest_NQR_line_MHz": 28.0}}}, "structure": {"cell": {"a": 4.164, "c": 14.595}, "sites": [["Ca", "2b", "1/3", "2/3", 0], ["Y", "2b", "1/3", "2/3", 0.2782], ["Cu", "2a", 0, 0, 0.1464], ["As", "2a", 0, 0, 0.3829], ["As", "2b", "1/3", "2/3", 0.6425]], "relaxed_in": "r²SCAN", "starting_structure": "a calculated one, made by putting other elements into a structure from the Materials Project or the Crystallography Open Database and relaxing it with the learned potential PET-OMat"}, "ground_state": {"method": "r²SCAN", "program": "dft", "energy_above_hull_meV_per_atom": 25, "magnetic_order": "none"}, "notes_on_the_results": {"notes": ["By Löwdin's projections, Cu's d orbitals hold 9.76 electrons, and dxy + dx²−y² − (dxz + dyz)/2 − dz² is −0.05, with z along the axis of Vzz. These counts move charge from anions to cations, so they compare only between sites with like neighbours, and to about 0.03 electron. A positive imbalance makes Vzz more positive, but uneven p orbitals, which aren't counted, often outweigh it.", "At Ca, Y, As1 and As2, a coarser mesh of k-points may change the gradient by up to a quarter, or by 0.04 × 10²¹ V/m² where it is small.", "The remaining notes are on the crystal's structure and ground state.", "The ground state's bands, in r²SCAN, touch or overlap only slightly, and that functional can close a real gap."]}, "run_times": {"this_property": ["r²SCAN single point with electric field gradients (10 atoms, 2,400 k-points): 48 s on 16 vCPUs (Intel Xeon).", "r²SCAN single point with electric field gradients (10 atoms, 1,125 k-points): 46 s on 4 vCPUs (AMD EPYC).", "r²SCAN single point (10 atoms, 576 k-points): 44 s on 4 vCPUs (AMD EPYC).", "Together these used 19 vCPU-minutes."]}}